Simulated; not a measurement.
{"formula": "CsPb(BF4)Br2", "space_group": "P-4m2", "property": "effective masses", "method": {"name": "r²SCAN+rVV10 without spin–orbit coupling or phonons, as the bare bands' conductivity masses, averaged over each edge's carriers at 300 K", "program": "The DFT code and BoltzTraP2 26.3.1", "known_error": "Without spin–orbit coupling, masses in compounds of Tl, Pb, Bi, Po or At can be far off, and in our tests on two lead chalcogenides were about four times the measured ones or more."}, "notes": ["A carrier's mass is the harmonic mean over directions.", "The distance to the next band is the least at one k-point, among the states within 0.1 eV of the edge.", "Spin–orbit coupling on its heavy atoms can change the masses markedly.", "Coordinates of k are in the reciprocal axes of the conventional cell.", "The remaining notes are on the crystal's structure and ground state.", "Without spin–orbit coupling, the gap in r²SCAN+rVV10 of a halide of Tl or Pb is typically about 10% too narrow.", "With spin–orbit coupling a gap in r²SCAN+rVV10 is usually too narrow, so it needn't be nearer the real one than the gap without."], "values": {"electron_mass_mₑ": 0.8, "electron_masses_by_direction_mₑ": {"in the ab plane": 0.63, "along c": 1.7}, "electron_density_of_states_mass_mₑ": 2.2, "effective_density_of_conduction_states_at_300_K_per_cm3": 8.4e+19, "conduction_bottom_at": "near k = (0.33, 0.33, 0.5)", "distance_to_the_next_conduction_band_eV": 0.22, "hole_mass_mₑ": 0.52, "hole_masses_by_direction_mₑ": {"in the ab plane": 0.35, "along c": 17}, "hole_density_of_states_mass_mₑ": 1.0, "effective_density_of_valence_states_at_300_K_per_cm3": 2.6e+19, "valence_top_at": "M", "distance_to_the_next_valence_band_eV": 1.13}, "structure": {"cell": {"a": 5.623, "c": 6.669}, "sites": [["Cs", "1a", 0, 0, 0], ["Pb", "1c", 0.5, 0.5, 0.5], ["B", "1b", 0.5, 0.5, 0], ["Br", "2g", 0, 0.5, 0.3681], ["F", "4k", 0.2967, 0.5, 0.8777]], "relaxed_in": "r²SCAN+rVV10", "starting_structure": "a calculated one from the Alexandria database"}, "ground_state": {"method": "r²SCAN+rVV10", "program": "dft", "energy_above_hull_meV_per_atom": 28, "magnetic_order": "none"}, "run_times": {"this_property": ["r²SCAN+rVV10 single point with band energies, 2 runs (9 atoms, 48 k-points): 9 s (bands at 1 k-point) and 15 s (bands at 39 k-points) on 4 vCPUs (Intel Xeon).", "r²SCAN+rVV10 single point with band energies, 5 runs (9 atoms, 48 k-points): from 8 s (bands at 249 k-points) to 19 s (bands at 165 k-points) on 16 vCPUs (Intel Xeon), summing to 73 s.", "BoltzTraP2, band interpolation and Boltzmann transport (9 atoms, 3 bands, 669 irreducible k-points): 14 s on 4 vCPUs (AMD EPYC).", "Together these used 22 vCPU-minutes."]}}